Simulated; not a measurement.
{"formula": "Zr4TiAg", "space_group": "P4/mmm", "property": "plasma frequency and Fermi velocity", "method": {"name": "r²SCAN", "program": "The DFT code and BoltzTraP2 26.3.1", "known_error": "In our tests on 28 metals, its plasma frequencies missed the measured ones by 13% in the median and were mostly too high, most of all in the magnets Fe and FeSn, at 1.7 and 2.6 times the measured."}, "notes": ["BoltzTraP2 interpolated the bands from 544 irreducible k-points. The sums over the Fermi surface are at 300 K, without spin–orbit coupling. The plasma frequency is Drude's, unscreened. All electrons are taken to have one mean free path λ, which isn't calculated. Correlations that make electrons heavier are left out.", "These are the figures of the magnetic order that is given, and can change much with that order.", "The remaining notes are on the crystal's structure and ground state.", "r²SCAN can give a metal moments that are too large, or that the real one lacks, and can choose the wrong order."], "structure": {"cell": {"a": 3.315, "c": 11.678}, "sites": [["Zr", "2g", 0, 0, 0.337], ["Zr", "2h", 0.5, 0.5, 0.1585], ["Ti", "1a", 0, 0, 0], ["Ag", "1d", 0.5, 0.5, 0.5]], "relaxed_in": "r²SCAN", "starting_structure": "a calculated one from the Alexandria database"}, "values": {"plasma_frequency_eV": 3.0, "rms_fermi_velocity_1e5_m_per_s": 2.71, "resistivity_times_mean_free_path_1e-16_ohm_m2": 16.3, "lowest_plasma_frequency_eV": 2.96, "highest_plasma_frequency_eV": 3.09, "resistivity_times_mean_free_path_along_best_axis_1e-16_ohm_m2": 16.2, "resistivity_times_mean_free_path_along_worst_axis_1e-16_ohm_m2": 16.3}, "ground_state": {"method": "r²SCAN", "program": "dft", "energy_above_hull_meV_per_atom": 50, "magnetic_order": "antiferromagnetic"}, "notes_on_the_results": {"notes": ["The plasma frequency is 2.96 eV in the ab plane and 3.09 along c, with a root mean square of 3.00. On their own k-mesh, these sums have 1.00 states per eV and atom at the Fermi level.", "The resistivity times λ is 16.3 × 10⁻¹⁶ Ω m² in the ab plane and 16.2 along c, with a harmonic mean of 16.3."]}, "run_times": {"this_property": ["r²SCAN single point with band energies, 7 runs (12 atoms, 384 k-points, spin-polarised): from 21 s (bands at 40 k-points) to 51 s (bands at 544 k-points) on 16 vCPUs (AMD EPYC), summing to 4.5 min.", "BoltzTraP2, band interpolation and Boltzmann transport, 4 runs (12 atoms): from 6 s (28 bands, 40 irreducible k-points) to 12 s (30 bands, 544 irreducible k-points) on 4 vCPUs (AMD EPYC), summing to 35 s.", "Together these used 75 vCPU-minutes."]}}